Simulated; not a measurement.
{"formula": "Na2PtBr6", "space_group": "P2_1/c", "property": "relaxed structure and formation energy", "method": {"name": "r²SCAN+rVV10", "program": "dft"}, "notes": ["A learned potential took the relaxation's first steps, and DFT finished it. No distortion of lower symmetry was looked for, except any that an order of spins or orbitals brings, so the crystal may be unstable against one.", "The values with spin–orbit coupling rest on a further run, with no atom moved. All the others leave it out.", "The hull is built from a list of measured and predicted phases of these elements, in the same method. Most of those were relaxed by a learned potential and then loosely by DFT, which in a few left the potential's cell as it was.", "In our tests the cohesive energies of 22 transition metals missed by 0.4 eV per atom on average, and a compound carries its elements' errors in proportion.", "A label such as Br1 counts that element's sites, in the structure's order.", "The formation energy is relative to bcc Na, fcc Pt and solid Br₂.", "In our tests on compounds of Rh, Ir, Pd, Pt or Au with oxygen or a halogen, the gap in r²SCAN+rVV10 was typically 30 to 50% narrower than HSE06's, which may itself be too wide."], "structure": {"cell": {"a": 6.811, "b": 7.106, "c": 11.907, "beta": 123.91}, "sites": [["Na", "4e", 0.2905, 0.0911, 0.7594], ["Pt", "2a", 0, 0, 0], ["Br", "4e", 0.1309, 0.0158, 0.2409], ["Br", "4e", 0.2296, 0.7045, 0.048], ["Br", "4e", 0.3502, 0.1897, 0.0549]], "relaxed_in": "r²SCAN+rVV10", "before_relaxation": {"source": "a calculated one from the Alexandria database", "space_group": "P2_1/c", "cell": {"a": 7.038, "b": 7.337, "c": 12.214, "beta": 124.02}, "sites": [["Na", "4e", 0.2945, 0.0935, 0.7662], ["Pt", "2a", 0, 0, 0], ["Br", "4e", 0.1234, 0.0184, 0.2365], ["Br", "4e", 0.2305, 0.7134, 0.0506], ["Br", "4e", 0.3417, 0.1875, 0.0564]]}}, "values": {"formation_energy_eV_per_atom": -1.01, "energy_above_hull_meV_per_atom": 0, "cohesive_energy_eV_per_atom": 2.93, "band_gap_eV": 1.81, "gap_is_direct": false, "least_direct_gap_eV": 1.84, "density_g_per_cm3": 5.0, "volume_Å3_per_atom": 26.57, "magnetic_order": "none", "formation_energy_with_spin_orbit_eV_per_atom": -1.007, "band_gap_with_spin_orbit_eV": 1.75, "least_direct_gap_with_spin_orbit_eV": 1.75, "dimensions_of_bonding": 3, "is_polar": false, "nearest_neighbours_Å": {"Pt–Br": 2.49, "Na–Br": 2.96}, "neighbours": {"Na": "8 Br at 2.96 to 3.48 Å [1 more Br at 4.01 Å]", "Pt": "6 Br at 2.49 Å [PtBr₆ octahedron]", "Br1": "1 Pt at 2.49 Å and 2 Na at 2.96 and 2.97 Å", "Br2": "1 Pt at 2.49 Å and 3 Na (1 at 3.11, 1 at 3.12 and 1 at 3.48 Å)", "Br3": "1 Pt at 2.49 Å and 3 Na (1 at 2.97, 1 at 3.10 and 1 at 3.38 Å)"}, "shortest_distances_of_other_pairs_Å": {"Na–Pt": 3.88}, "lowest_mixture_of_other_formulas": [{"formula": "PtBr4", "space_group": "Pbca", "share_of_atoms": 0.556, "formation_energy_eV_per_atom": -0.318, "structure_is_by_analogy": true}, {"formula": "NaBr", "space_group": "Fm-3m", "share_of_atoms": 0.444, "formation_energy_eV_per_atom": -1.8, "structure_is_from": "the Materials Project"}], "energy_above_that_mixture_meV_per_atom": -34}, "measured": ["Measured on Na2PtBr6 (phase not stated): formation enthalpy -221.8 kcal/mol (298 K).", "Measured on Na2PtBr6 (phase not stated): formation enthalpy -221.8 kcal/mol, or -1.069 eV/atom (298 K)."], "notes_on_the_results": {"notes": ["Through its 8 Br, Na shares a face with 1 Pt, edges with 4 Na and 2 Pt, and corners with 6 Na and 1 Pt. Through its 6 Br, Pt shares faces with 2 Na, edges with 4 Na, and corners with 2 Na.", "Learned potentials relaxed some other structures of this formula and put them higher, and DFT didn't calculate them. The nearest is in space group Fm-3m, and is estimated to lie about 85 meV per atom higher.", "The relaxed crystal is itself among the listed phases, one built by analogy with a form of Na₂PtCl₆.", "No moments survive from a start with parallel spins.", "The band gap is indirect, from Γ to the zone-boundary point k = (0.5, 0.5, −0.5). The least direct gap lies at Γ. Here k is in the reciprocal axes of the conventional cell."], "on_the_method": {"known_error": "On compounds with a large volume per atom in our tests, it missed measured formation enthalpies by 0.06 eV per atom and volumes by 1.7% on average. Its competing phases and elements may have used any of our builds. Put on one zero, their energies agreed within 0.13 meV per atom in nine of ten, but about one magnetic run in fifty ended in another state."}}, "run_times": {"relaxation_and_ground_state": ["The learned potential PET-MAD, first guess at the structure, which DFT may not use (18 atoms): 20 s on 4 vCPUs (Intel Xeon).", "r²SCAN+rVV10 single point, 2 runs (18 atoms): 9 s (24 k-points, spin-polarised) and 17 s (90 k-points) on 16 vCPUs (Intel Xeon).", "r²SCAN+rVV10 single point (18 atoms, 18 k-points): 17 s on 4 vCPUs (Intel Xeon).", "r²SCAN+rVV10 relaxation (18 atoms, 24 k-points, 6 steps): 15 s on 16 vCPUs (Intel Xeon).", "r²SCAN+rVV10 single point with band energies, 2 runs (18 atoms, 24 k-points): 9 s (bands at 21 k-points) and 15 s (bands at 70 k-points) on 16 vCPUs (Intel Xeon).", "r²SCAN+rVV10+SOC single point with band energies (18 atoms, 18 k-points, bands at 13 k-points): 23 s on 16 vCPUs (Intel Xeon).", "Together these used 26 vCPU-minutes."]}}